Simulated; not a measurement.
{"formula": "Zr5TiIn6", "space_group": "Immm", "property": "relaxed structure and formation energy", "method": {"name": "r²SCAN", "program": "dft", "known_error": "On alloys and other crystals with few anions or none in our tests, it missed measured formation enthalpies by 0.05 eV per atom and volumes by 1.5% on average. Its competing phases and elements may have used any of our builds. Put on one zero, their energies agreed within 0.13 meV per atom in nine of ten, but about one magnetic run in fifty ended in another state."}, "notes": ["A learned potential took the relaxation's first steps, and DFT finished it. No distortion of lower symmetry was looked for, except any that an order of spins or orbitals brings, so the crystal may be unstable against one.", "The hull is built from a list of measured and predicted phases of these elements, in the same method. Most of those were relaxed by a learned potential and then loosely by DFT, which in a few left the potential's cell as it was.", "In our tests the cohesive energies of 22 transition metals missed by 0.4 eV per atom on average, and a compound carries its elements' errors in proportion.", "The states at the Fermi level are averaged over about 0.1 eV.", "A label such as Zr1 counts that element's sites, in the structure's order.", "The formation energy is relative to ω-Zr (lower in r²SCAN than its usual form), ω-Ti (lower in r²SCAN than its usual form) and tetragonal In.", "Our list of phases has no other structure of this formula, so none was compared.", "r²SCAN can give a metal moments that are too large, or that the real one lacks, and can choose the wrong order."], "values": {"formation_energy_eV_per_atom": -0.403, "energy_above_hull_meV_per_atom": 8, "cohesive_energy_eV_per_atom": 4.36, "band_gap_eV": 0.0, "states_at_fermi_level_per_eV_per_atom": 0.58, "unenhanced_sommerfeld_coefficient_mJ_per_K2_per_mol_of_atoms": 1.36, "density_g_per_cm3": 7.67, "volume_Å3_per_atom": 21.53, "magnetic_order": "antiferromagnetic", "kind_of_order_is_decided_in_this_method": true, "net_moment_μB_per_formula_unit": 0.0, "dimensions_of_bonding": 3, "is_polar": false, "nearest_neighbours_Å": {"Zr–Ti": 3.07, "Zr–In": 3.08, "In–In": 3.1, "Zr–Zr": 3.11}, "neighbours": {"Zr1": "4 Zr at 3.11 Å and 8 In (4 at 3.12 and 4 at 3.14 Å) [cuboctahedron]", "Zr2": "2 Ti at 3.07 Å, 8 In (2 at 3.08, 4 at 3.12 and 2 at 3.19 Å) and 2 Zr at 3.15 Å [cuboctahedron]", "Zr3": "4 Zr (2 at 3.11 and 2 at 3.15 Å) and 8 In (6 at 3.13 and 2 at 3.14 Å) [cuboctahedron]", "Ti": "4 Zr at 3.07 Å and 8 In at 3.11 Å [cuboctahedron]", "In1": "6 Zr (2 at 3.08 and 4 at 3.14 Å), 4 In at 3.10 Å and 2 Ti at 3.11 Å [cuboctahedron]", "In2": "4 In (2 at 3.10 and 2 at 3.14 Å), 1 Ti at 3.11 Å and 7 Zr (3 at 3.12, 3 at 3.13 and 1 at 3.19 Å) [cuboctahedron]"}, "lowest_mixture_of_other_formulas": [{"formula": "ZrIn", "space_group": "P4/mmm", "share_of_atoms": 0.5, "formation_energy_eV_per_atom": -0.434, "structure_is_from": "the Materials Project"}, {"formula": "Zr2TiIn3", "space_group": "Cmmm", "share_of_atoms": 0.5, "formation_energy_eV_per_atom": -0.387, "structure_is_from": "Alexandria"}], "energy_above_that_mixture_meV_per_atom": 8}, "structure": {"cell": {"a": 4.398, "b": 8.885, "c": 13.221}, "sites": [["Zr", "2a", 0, 0, 0], ["Zr", "4i", 0, 0, 0.3375], ["Zr", "4j", 0.5, 0, 0.1666], ["Ti", "2d", 0.5, 0, 0.5], ["In", "4h", 0, 0.2476, 0.5], ["In", "8l", 0, 0.2512, 0.1654]], "relaxed_in": "r²SCAN", "before_relaxation": {"source": "a calculated one from the Alexandria database", "space_group": "Immm", "cell": {"a": 4.418, "b": 8.857, "c": 13.305}, "sites": [["Zr", "2a", 0, 0, 0], ["Zr", "4i", 0, 0, 0.3372], ["Zr", "4j", 0.5, 0, 0.1667], ["Ti", "2d", 0.5, 0, 0.5], ["In", "4h", 0, 0.2466, 0.5], ["In", "8l", 0, 0.2518, 0.1653]]}}, "notes_on_the_results": {"notes": ["The relaxed crystal is itself among the listed phases, one from Alexandria."]}, "run_times": {"relaxation_and_ground_state": ["The learned potential PET-MAD, first guess at the structure, which DFT may not use (12 atoms): 15 s on 4 vCPUs (AMD EPYC).", "r²SCAN single point, 4 runs (12 atoms): from 14 s (135 k-points, light settings) to 29 s (135 k-points, spin-polarised, light settings) on 4 vCPUs (AMD EPYC), summing to 85 s.", "r²SCAN single point, 7 runs (spin-polarised): from 11 s (12 atoms, 160 k-points, light settings) to 42 s (24 atoms, 200 k-points) on 16 vCPUs (AMD EPYC), summing to 3.0 min.", "r²SCAN relaxation, 3 runs (spin-polarised, 4 steps): from 19 s (12 atoms, 144 k-points) to 94 s (24 atoms, 200 k-points) on 16 vCPUs (AMD EPYC), summing to 2.5 min.", "r²SCAN single point with band energies (24 atoms, 200 k-points, bands at 108 k-points, spin-polarised): 92 s on 16 vCPUs (AMD EPYC).", "Together these used 2.0 vCPU-hours."]}}